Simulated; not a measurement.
{"formula": "Ce3AlC", "space_group": "Pm-3m", "property": "optical response and colour of a metal", "method": {"name": "r²SCAN", "program": "dft", "known_error": "In our tests on 21 metals, its reflectance near 633 nm missed the measured one by 4 percentage points in the median, but by 19 to 28 in copper, TiN and AuAl₂, and in an earlier test by 38 in VN."}, "notes": ["The spectrum is that of independent particles, without local fields or spin–orbit coupling. The free electrons' damping isn't calculated, but taken as 0.1 eV. The transitions between bands are smeared by 0.1 eV, and their lifetimes, which would smooth peaks and dips, are left out.", "A reflectance is a flat surface's at normal incidence, and the colour is that of its mirror reflection in daylight. They and ε are means over polarisations. The film is free-standing and has that mean ε, and the sunlight is AM1.5G. The sphere is far smaller than the wavelength, and a value for a range is a mean over photon energy.", "These are the figures of the magnetic order that is given, and can change much with that order. The plasma energy and colour can be far off if the moments are false. Correlation, which makes the electrons of a narrow f band heavier, is left out, so the real plasma energies are probably lower. r²SCAN misplaces the f levels of Ce, so the transitions from or to them are unreliable.", "The lowest plasmon is taken as the first energy at which ε₁ rises through zero with an ε₂ under 2, or under 5 if that zero is sharp. The strongest peak of energy loss can lie far higher. Over 8 eV ε₁ often grazes zero, so the plasmon can be many eV wide, and another zero could have counted. Its energy hasn't been tested against measurement.", "The remaining notes are on the crystal's structure and ground state.", "r²SCAN leaves the 4f electron of trivalent Ce at the Fermi level, which can make an insulator a metal. A partly filled 4f shell has several states in r²SCAN, and a calculation can end in one that is up to 0.1 eV per atom above the lowest.", "r²SCAN can give a metal moments that are too large, or that the real one lacks, and can choose the wrong order."], "values": {"unscreened_plasma_energy_of_free_electrons_eV": 2.2, "lowest_plasmon_eV": 8.25, "interband_onset_eV": null, "reflectance_percent": {"450 nm": 43, "550 nm": 50, "633 nm": 53, "650 nm": 54}, "permittivity_at_633_nm": {"ε1": -1.3, "ε2": 18}, "interband_ε2": {"0.5 eV": 19, "0.75 eV": 44, "1 eV": 45, "1.25 eV": 31, "1.5 eV": 24, "2 eV": 18, "3 eV": 12, "5 eV": 8.8}, "plasmonic_quality_−ε1/ε2_at_633_nm": 0.07, "colour_CIELAB": {"L*": 76, "a*": 2, "b*": 7, "C*": 7}, "sunlight_absorbed_by_an_opaque_piece_percent": 46, "daylight_through_a_10_nm_film_percent": 30, "absorption_of_a_small_sphere_in_water_um2_per_um3": {"400 to 700 nm": 18, "700 to 1350 nm": 5.1}, "mean_interband_ε2_from_800_to_2500_nm": 36}, "structure": {"cell": {"a": 4.986}, "sites": [["Ce", "3c", 0, 0.5, 0.5], ["Al", "1a", 0, 0, 0], ["C", "1b", 0.5, 0.5, 0.5]], "relaxed_in": "r²SCAN", "starting_structure": "a calculated one from the Materials Project"}, "ground_state": {"method": "r²SCAN", "program": "dft", "energy_above_hull_meV_per_atom": 0, "magnetic_order": "ferromagnetic"}, "notes_on_the_results": {"notes": ["The mean ε₁ first rises through zero at 0.32 eV, but with an ε₂ of 23 that is too damped to count as a plasmon. The lowest zero that is sharp, or has little loss, is the plasmon at 8.25 eV.", "Up to 8 eV, the mean ε₂ of the transitions between bands has a local peak of 57 at 0.9 eV. It is already over 1 at 0.3 eV, the lowest energy that is looked at, so no onset is given. A clear window, in which it stays under 1 just above the plasmon, is looked for only where the plasmon lies under 5 eV.", "The absorption of a small sphere of it in water has no strong, clear peak between 0.5 and 5 eV, but rises to 58 μm² per μm³ by 5 eV. The sphere's plasmon needs ε₁ near −3.5 and a small ε₂."]}, "run_times": {"this_property": ["r²SCAN single point with independent-particle optics (5 atoms, 1,024 k-points, 71 empty bands, spin-polarised): 5.3 min on 4 vCPUs (AMD EPYC)."]}}